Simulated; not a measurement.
{"formula": "EuAl2Cl8", "space_group": "P2/c", "property": "band gap", "method": {"name": "HSE06, without phonons or spin–orbit coupling", "program": "our DFT code", "known_error": "In our tests on three rock-salt chalcogenides of divalent europium, HSE06's gap was 1 to 1.5 eV narrower than the measured one, and we have no test on its other compounds."}, "notes": ["The least direct gap is taken within one spin.", "With divalent europium this gap depends on the code: VASP's is usually about 0.3 eV narrower than our DFT code's.", "HSE06 with spin–orbit coupling isn't set up here for magnets.", "Coordinates of k are in the reciprocal axes of the conventional cell.", "The remaining notes are on the crystal's structure and ground state.", "r²SCAN can make the volume of a compound of divalent Eu 5% too small.", "r²SCAN puts europium's filled 4f states too high, so the real gap may be much wider than r²SCAN's.", "r²SCAN+rVV10 can choose the wrong magnetic order, or give one to a crystal that really has none."], "caution": "The crystal's structure or ground state is in some doubt; see the notes after the results.", "values": {"band_gap_eV": 4.0, "gap_type": "indirect, but nearly direct", "valence_top_at": "zone-boundary point k = (0.5, 0.5, 0)", "conduction_bottom_at": "Γ", "least_direct_gap_eV": 4.01, "least_direct_gap_at": "Γ", "band_gap_with_spin_orbit_eV": null}, "structure": {"cell": {"a": 6.687, "b": 6.927, "c": 12.783, "beta": 92.29}, "sites": [["Eu", "2e", 0, 0.1696, 0.25], ["Al", "4g", 0.1807, 0.2559, 0.9137], ["Cl", "4g", 0.1242, 0.1697, 0.6185], ["Cl", "4g", 0.2645, 0.4924, 0.3278], ["Cl", "4g", 0.2329, 0.327, 0.076], ["Cl", "4g", 0.351, 0.0086, 0.8676]], "relaxed_in": "r²SCAN+rVV10", "starting_structure": "a calculated one from the Materials Project"}, "ground_state": {"method": "r²SCAN+rVV10", "program": "our DFT code", "energy_above_hull_meV_per_atom": 0, "band_gap_eV": 1.83, "magnetic_order": "ferromagnetic", "kind_of_order_is_decided_in_this_method": false}, "notes_on_the_results": {"notes": ["Both edges belong to the majority spin.", "The remaining notes are on the crystal's structure and ground state.", "The magnetic order is undecided, since the lowest states are too close to rank with confidence.", "The gap depends on the order: in r²SCAN+rVV10 and on the same k-points, another state, with opposed spins and no net moment, has a gap that is 0.10 eV wider."]}, "run_times": {"this_property": ["Our DFT code, HSE06 single point with band energies (22 atoms, 12 k-points, bands at 6 k-points, spin-polarised): 64 s on 16 vCPUs (AMD EPYC)."]}}